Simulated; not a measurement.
{"series": "cyclo[CCCCHCHCH]*, on the clean faces of conductors", "what_changes": "the face", "about": "These values are gathered from the members' own records, and the series may have further members that aren't given here. A pair of members is compared in the methods that have both. The methods disagree on it if two put it in opposite orders, each by more than any stated margin, and it's otherwise too close to tell if one is within that margin. Signs are counted likewise. A percentage is null where the mean size is within the margin. Agreement between methods doesn't show that they're right.", "quantities": [{"quantity": "the energy of 6 CH4(g) → cyclo[CCCCHCHCH]* + 10.5 H2(g), in eV", "methods_and_checks": ["Plane-wave PAW DFT. rev-vdW-DF2 made the structures and vibrations, from starts that learned potentials proposed, and r²SCAN+rVV10, optB88-vdW and RPBE are single points on those structures. optB88-vdW is close kin to rev-vdW-DF2, so their agreement shows little, and RPBE has no dispersion, so it binds large fragments too weakly. A star marks what is adsorbed. Each fragment is alone in its cell on a clean face, where a film that grows is crowded and rough. Energies are electronic, with no zero-point energy unless they say so. Against 9 binding energies of H, O and small molecules on Ru, Rh and Ir, derived from measurements, the mean absolute error was 0.33 eV (29% of the mean size) in rev-vdW-DF2, 0.49 (43%) in r²SCAN+rVV10, 0.33 (29%) in optB88-vdW and 0.29 (25%) in RPBE. In rev-vdW-DF2, all of them were too strong. RPBE's error is mostly that of NH₃ and two alkanes, which it binds too weakly or not at all. In rev-vdW-DF2, 7 differences between them of over 0.2 eV (0.61 on average) were 25% off, and 100% had the right sign. So rev-vdW-DF2 missed our pass mark (0.2 eV and 25%, with differences under 50% off and 85% right in sign). Trends between faces are barely tested. No measured case had a halogen, a precursor or a large ligand, or was on Mo or a compound."], "members": [{"member": "Al₃Ti(110)", "rev-vdW-DF2": 7.57, "r²SCAN+rVV10": 8.58, "optB88-vdW": 7.47, "RPBE": 9.15}, {"member": "C54-TiSi₂(131)", "rev-vdW-DF2": 6.66, "r²SCAN+rVV10": 7.6, "optB88-vdW": 6.58, "RPBE": 8.51}, {"member": "Ir(111)", "rev-vdW-DF2": 7.03, "r²SCAN+rVV10": 7.83, "optB88-vdW": 7.04, "RPBE": 8.78}, {"member": "Ir(211)", "rev-vdW-DF2": 6.01, "r²SCAN+rVV10": 6.71, "optB88-vdW": 6.11, "RPBE": 7.87}, {"member": "Mo(321)", "rev-vdW-DF2": 5.32, "r²SCAN+rVV10": 6.08, "optB88-vdW": 5.54, "RPBE": 7.46}, {"member": "Rh(100)", "rev-vdW-DF2": 7.05, "r²SCAN+rVV10": 7.8, "optB88-vdW": 7.08, "RPBE": 8.94}, {"member": "Rh(211)", "rev-vdW-DF2": 6.17, "r²SCAN+rVV10": 6.88, "optB88-vdW": 6.22, "RPBE": 8.04}, {"member": "Ru(10-15)", "rev-vdW-DF2": 5.9, "r²SCAN+rVV10": 6.66, "optB88-vdW": 6.04, "RPBE": 7.96}, {"member": "RuAl(100)", "rev-vdW-DF2": 7.47, "r²SCAN+rVV10": 8.57, "optB88-vdW": 7.32, "RPBE": 8.85}, {"member": "Ti₅Si₃(0001)", "note": "It has no spin in r²SCAN+rVV10, which would make the slab a stronger magnet. Its energy includes rev-vdW-DF2's change with spin less the clean slab's, of -0.01 eV. It had the program's warning on its electronic state: unconfirmed state.", "rev-vdW-DF2": 5.33, "r²SCAN+rVV10": 6.29, "optB88-vdW": 5.45, "RPBE": 7.51}, {"member": "tetragonal WSi₂(112)", "rev-vdW-DF2": 6.69, "r²SCAN+rVV10": 7.55, "optB88-vdW": 6.57, "RPBE": 8.14}], "agreement": {"margin": 0.05, "all methods but RPBE": {"on_each_member's_sign": {"agree": 11, "disagree": 0}, "on_each_pair's_order": {"agree": 50, "disagree": 1, "too_close_to_tell": 4}}, "all methods": {"on_each_member's_sign": {"agree": 11, "disagree": 0}, "on_each_pair's_order": {"agree": 49, "disagree": 3, "too_close_to_tell": 3}}, "r²SCAN+rVV10 against rev-vdW-DF2": {"on_each_member's_sign": {"agree": 11, "disagree": 0}, "on_each_pair's_order": {"agree": 50, "disagree": 0, "too_close_to_tell": 5}, "mean_difference": 0.85, "mean_absolute_difference_as_percent_of_the_mean_size": 13.1, "mean_absolute_difference_in_changes_between_members_as_percent_of_their_mean_size": 16.6}, "optB88-vdW against rev-vdW-DF2": {"on_each_member's_sign": {"agree": 11, "disagree": 0}, "on_each_pair's_order": {"agree": 52, "disagree": 0, "too_close_to_tell": 3}, "mean_difference": 0.02, "mean_absolute_difference_as_percent_of_the_mean_size": 1.6, "mean_absolute_difference_in_changes_between_members_as_percent_of_their_mean_size": 15.3}, "RPBE against rev-vdW-DF2": {"on_each_member's_sign": {"agree": 11, "disagree": 0}, "on_each_pair's_order": {"agree": 50, "disagree": 2, "too_close_to_tell": 3}, "mean_difference": 1.82, "mean_absolute_difference_as_percent_of_the_mean_size": 28.1, "mean_absolute_difference_in_changes_between_members_as_percent_of_their_mean_size": 32.9}}}]}